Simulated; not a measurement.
{"property": "migration barrier of a dopant or an impurity", "host": "In2O3", "host_structure": "bixbyite", "guest": "Fe", "defect": "interstitial Fe", "charge": 2, "unpaired_electrons": 4, "choice_of_charge": "A rough first look in r²SCAN tried the charges +3, +2, +1 and 0, and set aside +1 and 0, for which it had no lowest form that held its carriers. This one was taken as the lowest of the rest over part of the gap. It needn't be the stable one at a given Fermi level.", "definition": "The highest point of the lowest path that was found on which the guest can travel without end in at least one direction, counted from the defect's lowest form (a form is a relaxed local minimum), at a fixed charge and spin. As for diffusion in equilibrium, the path needn't pass through that form, though a guest that starts there has to get out of it first. The guest may take a host atom's site while that atom stays beside it (within 3.3 Å for the lowest form, unless the path has a lower one, and about 4.7 Å on the way, or 0.3 Å more in the larger cell). It leaves out the energy to form the defect, and any trapping at others.", "method": "Plane-wave PAW DFT in our DFT code, on the host's r²SCAN lattice, with the supercell fixed and all atoms free. Forms were relaxed from many starts and joined by climbing-image elastic bands, in r²SCAN at 420 eV, in 80 sites with one mean-value k-point. The search then went on from its low forms and hops in 320 sites with one mean-value k-point. In all it took 126 relaxations and 63 bands in r²SCAN. r²SCAN's barrier is from single points on the deciding structures, at 520 eV with 2×2×2 k-points. HSE06's adds to each of those the change from r²SCAN to HSE06 in the 80-site cell, where both relaxed the forms and the bands. HSE06 had no search of its own. The number of unpaired electrons was held, and a path on which it changes could be lower. A charged cell has a uniform background, and no correction, which would nearly cancel in a barrier. There is no zero-point, thermal, spin–orbit or added dispersion term.", "known_errors": "Against measured barriers of interstitials, r²SCAN missed 13 in covalent semiconductors, mostly silicon, by 0.11 eV on average (at worst 0.75 too low); 5 of H, Li and He in TiO₂, SnO₂ and In₂O₃ by 0.42 eV on average (at worst 1.15 too low); and 10 loosely measured ones, most in nitrides, by 0.43 eV on average (at worst 1.15 too low). HSE06 did about as well. None was of a halogen or in HfO₂, ZrO₂ or Al₂O₃, and a measured barrier can include trapping or be along a harder direction. The search can miss a lower form or path. A second one, with other random starts and twice the effort, moved 3 of 97 barriers by over 0.1 eV. VASP, on the same structures, came within 0.02 eV of 18 r²SCAN barriers of closed-shell defects in hosts with a gap, on average, and 0.11 at worst.", "migration_barrier_eV": {"r2SCAN": 0.7, "HSE06": 0.62}, "r2SCAN_barrier_is_for_travel": "in all three dimensions", "directions": {"about": "These are r²SCAN's as relaxed, and those by extent count from form A. Directions and planes are in the conventional cell, and stand for their equivalents, which together may span more dimensions than one path does. All but the lowest had a lighter search, and so are upper bounds.", "r2SCAN_barriers_by_extent_of_travel_eV": {"in all three dimensions": 0.7}}, "path": {"about": "Structures and energies here are r²SCAN's as relaxed, before the final single points, and energies count from form A. A letter stands for all of a form's copies by symmetry, and a hop may be taken either way. Up to five of the lowest forms are listed, with those on the path. Other atoms than those named may lie well off their sites.", "forms": {"A": {"r2SCAN_energy_eV": 0.0, "is": "Fe between the sites. Nearest to the guest are 3 O at 1.91 Å."}, "B": {"r2SCAN_energy_eV": 0.43, "is": "Fe between the sites. Nearest to the guest are 6 O at 2.04 to 2.20 Å."}, "C": {"r2SCAN_energy_eV": 0.58, "is": "Fe between the sites. Nearest to the guest are 4 O at 1.96 to 2.02 Å."}, "D": {"r2SCAN_energy_eV": 0.61, "is": "Fe between the sites. Nearest to the guest are 3 O at 1.85 to 1.87 Å."}, "E": {"r2SCAN_energy_eV": 1.03, "is": "Fe 0.5 Å from a site of In, with a displaced In atom 2.7 Å from it. Nearest to the guest are 3 O at 1.96 to 1.98 Å and 2 O at 2.25 to 2.31 Å."}}, "hops": [{"hop": 1, "between": ["A", "D"], "largest_moves": "Fe by 1.4 Å", "r2SCAN_energies_along_it_eV": [0.0, 0.12, 0.67, 0.63, 0.61]}, {"hop": 2, "between": ["D", "C"], "largest_moves": "Fe by 0.8 Å", "r2SCAN_energies_along_it_eV": [0.61, 0.69, 0.7, 0.67, 0.58], "is_the_highest": true}], "a_sequence_of_hops_that_repeats": [1, 2, 2, 1], "at_the_highest_saddle": "Nearest to the guest are 3 O at 1.88 to 1.91 Å."}, "r2SCAN_as_relaxed_by_sites_in_the_supercell_eV": {"80": 0.68, "320": 0.7, "80, for the larger cell's form and saddle": 0.61}, "structures": {"about": "The cells are the host's r²SCAN ones. The atoms are those within 4.5 Å of the guest, in Å from it, as r²SCAN relaxed them. The saddle needn't lie beside the lowest form.", "space_group": "Ia-3 (206)", "conventional_cell_ang": [[10.157, 0.0, 0.0], [0.0, 10.157, 0.0], [0.0, 0.0, 10.157]], "supercell_ang": [[-10.157, 10.157, 10.157], [10.157, -10.157, 10.157], [10.157, 10.157, -10.157]], "lowest_form": ["Fe 0.00 0.00 0.00", "O 0.46 0.53 1.78", "O -1.78 0.46 -0.53", "O 0.52 -1.78 -0.46", "In -1.46 -1.46 1.46", "O 0.09 0.45 -2.70", "O 2.70 0.09 -0.45", "O 0.45 2.70 -0.09", "In 2.10 1.75 0.92", "In -0.92 2.10 -1.76", "In 1.75 -0.92 -2.10", "O -2.42 0.12 2.32", "O 0.12 -2.32 2.42", "O -2.32 -2.42 -0.12", "In 1.69 -0.87 3.09", "In -3.09 1.69 0.87", "In -0.87 -3.09 -1.69", "In -0.91 1.33 3.45", "In 1.33 -3.46 0.91", "In -3.46 -0.91 -1.33", "O -2.31 3.22 -0.49", "O 3.22 0.49 2.31", "O 0.49 -2.31 -3.22", "O -1.85 2.82 2.28", "O 2.83 -2.28 1.85", "O -2.28 -1.85 -2.83", "In -0.88 4.19 0.88", "In 4.19 -0.88 0.88", "O 0.54 3.25 -2.87", "O 3.25 2.87 -0.54", "In -0.88 -0.88 -4.19", "O 2.87 0.54 -3.25"], "highest_saddle": ["Fe 0.00 0.00 0.00", "O -1.01 -1.19 -1.04", "O -0.83 1.27 1.16", "O 1.38 -0.62 1.16", "O 1.41 1.63 -1.11", "In 0.26 0.30 -2.55", "O 1.73 -1.13 -1.58", "O -1.34 1.57 -1.58", "In 0.61 -2.57 -0.29", "In -2.63 0.38 -0.31", "In 0.25 0.29 2.85", "In 2.92 0.23 -0.24", "In -0.10 2.93 -0.23", "O -3.29 -1.03 1.19", "O -0.95 -3.44 0.76", "O -1.34 -1.06 3.46", "O -0.91 -0.74 -3.90", "O 1.83 -3.47 1.21", "In 2.80 -1.95 2.36", "In -2.36 -1.97 -2.79", "In -2.31 2.50 2.38", "O -3.68 1.77 0.82", "In -2.30 -2.59 2.32", "O -3.79 -0.75 -1.61", "O 1.83 1.62 3.48", "O 3.76 1.60 1.22", "O 1.45 3.94 0.77", "O 1.45 -1.18 3.91", "O 4.12 -1.19 0.78", "O 1.39 1.27 -3.96", "O -0.97 1.72 3.93", "O -1.34 4.00 1.23"]}, "warnings_in_any_run_including_those_set_aside": {"cutoff_below_recommended": "The cutoff of 420 eV is below the recommended 500 eV.", "changed_orbitals": "An atom's p, d or f electrons moved to other orbitals or atoms between two SCF runs.", "changed_spin": "The magnetic moment of an atom or the cell changed by 0.1 Bohr magnetons between two SCF runs.", "neb_electronic_states": "The barrier may be based on energies from two different electronic states.", "neb_end_point": "The last end point is at least 0.586 eV higher than another geometry on the same side of the energy maximum, so the barrier from this end point is underestimated."}, "run_times": ["a first look at one charge, with several r²SCAN relaxations side by side, in our DFT code (81 atoms): 659 s on 16 vCPUs (AMD EPYC).", "a stretch of the search, which is many r²SCAN relaxations and elastic bands, in our DFT code, 4 runs (81 atoms): 2,478 to 6,359 s each on 16 vCPUs (AMD EPYC).", "r²SCAN single point, in our DFT code, 4 runs (81 atoms): 18 to 58 s each on 16 vCPUs (AMD EPYC).", "a stretch of the search, which is many r²SCAN relaxations and elastic bands, in our DFT code, 4 runs (321 atoms): 6,504 to 8,507 s each on 32 vCPUs (AMD EPYC, Intel Xeon).", "r²SCAN single point, at the higher cutoff and on the finer mesh, in our DFT code, 3 runs (321 atoms): 759 to 860 s each on 32 vCPUs (AMD EPYC).", "relaxations in r²SCAN and then in HSE06, in our DFT code (81 atoms): 276 s on 16 vCPUs (AMD EPYC).", "elastic bands in r²SCAN and then in HSE06, with their ends' relaxations, in our DFT code, 2 runs (81 atoms): 1,225 to 1,227 s each on 16 vCPUs (AMD EPYC).", "HSE06 single point, in our DFT code (81 atoms): 129 s on 16 vCPUs (AMD EPYC)."]}